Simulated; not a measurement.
{"formula": "TlMgInCl6", "space_group": "P-31c", "property": "refractive index and optical absorption", "method": {"name": "r²SCAN+rVV10 by independent particles, moved to HSE06's gap, without excitons, local fields, phonons or spin–orbit coupling", "program": "dft", "known_error": "In our tests on 54 crystals with direct gaps over 1.2 eV, it missed the refractive index measured below the gap by 3% on average, while Abbe numbers were about a quarter too high, and absorption near the edge was often only half the measured."}, "notes": ["The onsets rest on HSE06's gap, which is too narrow in such halides, and leave out excitons, which lower a real edge and so take back part of that error. In our tests on five, that gap lay from 1.5 eV under the measured edge of absorption to 0.3 above it.", "In our tests on five halides of Tl or Pb, HSE06's gap with the coupling was 0.4 to 1.0 eV narrower than the measured one.", "The remaining notes are on the crystal's structure and ground state.", "Without spin–orbit coupling, the gap in r²SCAN+rVV10 of a halide of Tl or Pb is typically about 10% too narrow."], "values": {"refractive_index_at_long_wavelengths": 1.79, "electronic_permittivity": 3.22, "refractive_index_at_589_nm": 1.83, "refractive_index_at_589_nm_by_polarisation": {"across c": 1.83, "along c": 1.84}, "birefringence_at_long_wavelengths": 0.011, "birefringence_at_589_nm": 0.013, "abbe_number": 29, "onset_of_direct_absorption_at_1_per_μm_eV": 4.43, "onset_above_band_gap_eV": 0.19, "onset_of_direct_absorption_at_10_per_μm_eV": 4.67, "direct_absorption_at_589_nm_per_μm": 0, "efficiency_of_an_ideal_solar_cell_0.5_μm_thick_by_direct_absorption_percent": 0.0}, "structure": {"cell": {"a": 6.519, "c": 13.872}, "sites": [["Tl", "2b", 0, 0, 0], ["Mg", "2c", "1/3", "2/3", 0.25], ["In", "2d", "2/3", "1/3", 0.25], ["Cl", "12i", 0.0028, 0.3725, 0.146]], "relaxed_in": "r²SCAN+rVV10", "starting_structure": "a calculated one from the Alexandria database"}, "ground_state": {"method": "r²SCAN+rVV10", "program": "dft", "energy_above_hull_meV_per_atom": 16, "magnetic_order": "none"}, "notes_on_the_results": {"notes": ["Every transition is moved up by 0.62 eV, which makes the least direct gap 4.41 eV, as in HSE06. The band gap in HSE06 is 4.24 eV, and without phonons nothing is absorbed between the two.", "The transition across r²SCAN+rVV10's least direct gap, at Γ, is allowed: its Kane energy 2|p|²/m is 1.53 eV, as a mean over polarisations (0.00 across c and 4.6 along c).", "The polarisations' onsets lie close together: their spread, from where one reaches 1 per μm to where all do, is 0.07 eV.", "Up to 11 eV, the mean ε₂, smoothed by 0.1 eV, has 5 peaks, of which the lowest in energy and the most prominent are 0.91 at 4.8 eV, 3.0 at 6.4 eV, 4.8 at 7.7 eV and 4.2 at 9.8 eV."]}, "run_times": {"this_property": ["HSE06 single point with band energies (18 atoms, 12 k-points, bands at 4 k-points): 18 s on 16 vCPUs (AMD EPYC).", "r²SCAN+rVV10 single point with independent-particle optics (18 atoms, 48 k-points, 169 bands, k·p interpolation between the k-points): 2.8 min on 4 vCPUs (Intel Xeon).", "r²SCAN+rVV10 single point with independent-particle optics (18 atoms, 48 k-points, 1 k-point for the optics, 45 empty bands): 74 s on 4 vCPUs (Intel Xeon).", "Together these used 21 vCPU-minutes."]}}